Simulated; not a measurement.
{"formula": "K2AgVS4", "space_group": "Fddd", "property": "the gap's shift by zero-point motion and by warming, and its slope", "method": {"name": "the gap with temperature, starting from the crystal as relaxed in r²SCAN+rVV10", "program": "VASP 6.6.1; our DFT code; the learned potential PET-OMAD; the learned potential PET-MAD", "settings": {"functional": "r2SCAN"}, "run_in": "r²SCAN", "in_general": "Second-order perturbation theory (Allen, Heine and Cardona, non-adiabatic) shifts the ground state's band edges by PBEsol's or r²SCAN's harmonic phonons, corrected for long polar waves. Thermal expansion comes from a learned potential, which relaxes the crystal itself, and its effect from the ground state's method. Anharmonicity, spin–orbit coupling and excitons are omitted. PBE's zero-point shifts mostly lie within 25% of measured ones (Miglio and others, 2020), and slopes are usually too gentle. A run that names no functional takes r²SCAN where the tool allows that for the crystal, and otherwise PBEsol. In our tests on 15 crystals, r²SCAN's zero-point shifts were 40% over measured ones at the median. PBEsol's shifts are ABINIT's or Quantum ESPRESSO 7.5's, with our own pseudopotentials. r²SCAN's are VASP's, from displaced supercells. Our scripts join the sums and work out α, the expansion, supercells' force constants and, outside ABINIT, the longest waves."}, "structure": {"origin_choice": 2, "cell": {"a": 5.765, "b": 12.811, "c": 21.943}, "sites": [["K", "16g", 0.125, 0.125, 0.443], ["Ag", "8a", 0.125, 0.125, 0.125], ["V", "8b", 0.125, 0.125, 0.625], ["S", "32h", 0.0787, 0.2733, 0.9332]], "relaxed_in": "r²SCAN+rVV10", "starting_structure": "a measured one from the Crystallography Open Database"}, "values": {"zero-point_shift_of_the_gap_with_r²SCAN's_phonons_in_meV": null, "shift_of_the_gap_at_300_K_from_the_static_crystal's_with_r²SCAN's_phonons_in_meV": null, "change_of_the_gap_with_temperature_near_300_K_with_r²SCAN's_phonons_in_meV/K": null, "change_of_the_gap_with_temperature_near_300_K_at_a_fixed_lattice_with_r²SCAN's_phonons_in_meV/K": null, "zero-point_shift_of_the_gap_at_a_fixed_lattice_with_r²SCAN's_phonons_in_meV": null, "shift_of_the_gap_at_300_K_at_a_fixed_lattice_with_r²SCAN's_phonons_in_meV": null, "band_gap_at_300_K_with_r²SCAN's_phonons_in_eV": null, "Fröhlich_coupling_α_of_the_more_strongly_coupled_carrier_with_r²SCAN's_phonons": null}, "notes_on_the_results": {"notes": ["The gap with temperature, by the non-adiabatic theory of Allen, Heine and Cardona in VASP, with r²SCAN's electrons and harmonic phonons in the ground state's own cell: no result. In r²SCAN it has an imaginary phonon, of 1i meV, away from Γ, so there are no harmonic vibrations to average over. So soft a mode depends on the functional and the meshes, and needn't mean that the crystal distorts. That phonon's wave vector is (0.333, 1, 1), in the reciprocal axes of the printed cell."]}, "run_times": {"this_calculation": ["Our DFT code, r²SCAN single point (16 atoms, 48 k-points): 15 s on 4 vCPUs (AMD EPYC).", "Our DFT code, r²SCAN DFPT permittivity and Born charges with their ground state (16 atoms, 48 k-points, further k-points of its own for the field's response): 17 s on 16 vCPUs (Intel Xeon).", "The learned potential PET-OMAD, relaxation, and quasi-harmonic phonons in supercells (16-atom unit cell): 2.2 min on 4 vCPUs (AMD EPYC).", "The learned potential PET-MAD, relaxation, and quasi-harmonic phonons in supercells (16-atom unit cell): 3.0 min on 4 vCPUs (AMD EPYC)."]}}